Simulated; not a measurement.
{"formula": "Ag3In3Ga8", "space_group": "Immm", "property": "relaxed structure and formation energy", "method": {"name": "r²SCAN", "program": "dft", "known_error": "On alloys and other crystals with few anions or none in our tests, it missed measured formation enthalpies by 0.05 eV per atom and volumes by 1.5% on average. Its competing phases and elements may have used any of our builds. Put on one zero, their energies agreed within 0.13 meV per atom in nine of ten, but about one magnetic run in fifty ended in another state."}, "notes": ["A learned potential took the relaxation's first steps, and DFT finished it. No distortion of lower symmetry was looked for, except any that an order of spins or orbitals brings, so the crystal may be unstable against one.", "The hull is built from a list of measured and predicted phases of these elements, in the same method. Most of those were relaxed by a learned potential and then loosely by DFT, which in a few left the potential's cell as it was.", "In our tests the cohesive energies of 22 transition metals missed by 0.4 eV per atom on average, and a compound carries its elements' errors in proportion.", "The states at the Fermi level are averaged over about 0.1 eV.", "A label such as Ag1 counts that element's sites, in the structure's order.", "The formation energy is relative to fcc Ag, tetragonal In and α-Ga.", "Our list of phases has no other structure of this formula, so none was compared."], "structure": {"cell": {"a": 4.182, "b": 10.366, "c": 12.627}, "sites": [["Ag", "2a", 0, 0, 0], ["Ag", "4h", 0, 0.2963, 0.5], ["In", "2d", 0.5, 0, 0.5], ["In", "4j", 0.5, 0, 0.18], ["Ga", "8l", 0, 0.1233, 0.3347], ["Ga", "8l", 0, 0.2196, 0.1407]], "relaxed_in": "r²SCAN", "before_relaxation": {"source": "a calculated one from the Alexandria database", "space_group": "Immm", "cell": {"a": 4.314, "b": 10.527, "c": 12.535}, "sites": [["Ag", "2a", 0, 0, 0], ["Ag", "4h", 0, 0.303, 0.5], ["In", "2d", 0.5, 0, 0.5], ["In", "4j", 0.5, 0, 0.1864], ["Ga", "8l", 0, 0.1231, 0.338], ["Ga", "8l", 0, 0.2216, 0.1402]]}}, "values": {"formation_energy_eV_per_atom": 0.042, "energy_above_hull_meV_per_atom": 68, "cohesive_energy_eV_per_atom": 2.71, "band_gap_eV": 0.0, "states_at_fermi_level_per_eV_per_atom": 0.33, "unenhanced_sommerfeld_coefficient_mJ_per_K2_per_mol_of_atoms": 0.78, "density_g_per_cm3": 7.44, "volume_Å3_per_atom": 19.55, "magnetic_order": "none", "dimensions_of_bonding": 3, "is_polar": false, "nearest_neighbours_Å": {"Ga–Ga": 2.56, "Ag–Ga": 2.75, "Ag–In": 3.09, "In–Ga": 3.13}, "neighbours": {"Ag1": "4 Ga at 2.89 Å, 4 Ag at 2.97 Å and 4 In at 3.09 Å [cuboctahedron]", "Ag2": "6 Ga at 2.75 Å, 2 Ag at 2.97 Å and 2 In at 3.10 Å", "In1": "12 Ga (8 at 3.22 and 4 at 3.41 Å)", "In2": "4 Ag (2 at 3.09 and 2 at 3.10 Å) and 8 Ga at 3.13 Å", "Ga1": "4 Ga (1 at 2.56, 1 at 2.64 and 2 at 2.67 Å), 1 Ag at 2.75 Å and 4 In (2 at 3.13 and 2 at 3.22 Å)", "Ga2": "3 Ga (1 at 2.64 and 2 at 2.67 Å), 3 Ag (2 at 2.75 and 1 at 2.89 Å) and 3 In (2 at 3.13 and 1 at 3.41 Å)"}, "lowest_mixture_of_other_formulas": [{"formula": "Ga", "share_of_atoms": 0.571}, {"formula": "AgIn2", "space_group": "Fm-3m", "share_of_atoms": 0.257, "formation_energy_eV_per_atom": -0.066, "structure_is_by_analogy": true}, {"formula": "Ag3In", "space_group": "Pmmn", "share_of_atoms": 0.171, "formation_energy_eV_per_atom": -0.054, "structure_is_by_analogy": true}], "energy_above_that_mixture_meV_per_atom": 68}, "notes_on_the_results": {"notes": ["The AgIn₂ in the mixture lies 19 meV per atom below a measured form, which is in space group I4/mcm (COD 1509415).", "No moments survive from a start with parallel spins."]}, "run_times": {"relaxation_and_ground_state": ["The learned potential PET-MAD, first guess at the structure, which DFT may not use (14 atoms): 21 s on 4 vCPUs (AMD EPYC).", "r²SCAN single point, 2 runs (14 atoms): 9 s (135 k-points, light settings) and 25 s (40 k-points, spin-polarised) on 4 vCPUs (AMD EPYC).", "r²SCAN single point (14 atoms, 135 k-points, spin-polarised, light settings): 11 s on 16 vCPUs (AMD EPYC).", "r²SCAN relaxation, 2 runs (14 atoms): 16 s (135 k-points, 7 steps) and 31 s (324 k-points, 6 steps) on 16 vCPUs (AMD EPYC).", "r²SCAN single point with band energies (14 atoms, 160 k-points, bands at 135 k-points): 16 s on 16 vCPUs (AMD EPYC).", "Together these used 23 vCPU-minutes."]}}